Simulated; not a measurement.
{"formula": "AlV4S8", "space_group": "R3m", "property": "relaxed structure and ground state", "method": {"name": "PBE+U (U = 2.4 eV on V)", "program": "dft", "in_general": "The crystal is relaxed with density functional theory in a plane-wave PAW code, using PBE+U, with spin. That is PBE, a GGA functional, with Dudarev's U of 2.4 eV on V, 2.8 eV on Cr, 3.9 eV on Mn, 3.5 eV on Fe, 3.32 eV on Co, 6.2 eV on Ni, 4.38 eV on Mo and 6.2 eV on W. DFT starts from a learned potential's guess (PET-MAD or PET-OMat) where that lies near the starting structure, and from the starting structure too where the guess goes far. A few collinear magnetic orders are tried wherever a moment survives, and the relaxation keeps the starting symmetry unless such an order, or an order of the orbitals, lowers it. All this is at 0 K, for perfectly ordered crystals, without zero-point energy, spin–orbit coupling or long-range dispersion forces. Each U acts on the metal's d orbitals, made orthogonal to its neighbours' orbitals. The values are those that Wang et al. use (2021, Sci. Rep. 11, 15496), but we refitted V's, Cr's and Fe's to measured enthalpies, since theirs act on other orbitals and are too strong on these. With a U the d electrons can settle in several states. So where a magnetic ion's electrons have a choice of orbitals, or a magnet has little or no gap, the DFT code searches for the lowest state within the cell. Where its orbitals have less symmetry than the crystal, the atoms are free to follow.", "caveats": ["The U was chosen for oxides and halides. In our tests with r²SCAN and its own U on 17 magnetic insulators of Cr to Ni with S, Se or Te, the gaps missed the measured ones by 0.6 eV on average with that U, and by 0.7 without. Those of Cr and Mn stayed too narrow, and those of FePS₃, La₂Co₂O₃Se₂ and NiS₂ became about 1 eV too wide. It also gave gaps of about 1.5 eV to NiS, which is probably a metal (Panda et al., arXiv:1311.7443), and to FeS as it relaxed from NiS's structure, though its real form has 0.04 (quoted by Ricci and Bousquet, arXiv:1511.01327)."]}, "notes": ["The U was chosen for oxides and halides. In our tests with r²SCAN and its own U on 17 magnetic insulators of Cr to Ni with S, Se or Te, the gaps missed the measured ones by 0.6 eV on average with that U, and by 0.7 without. Those of Cr and Mn stayed too narrow, and those of FePS₃, La₂Co₂O₃Se₂ and NiS₂ became about 1 eV too wide. It also gave gaps of about 1.5 eV to NiS, which is probably a metal (Panda et al., arXiv:1311.7443), and to FeS as it relaxed from NiS's structure, though its real form has 0.04 (quoted by Ricci and Bousquet, arXiv:1511.01327)."], "caution": "Some of these results are doubtful; see the notes after them.", "structure": {"cell": {"a": 7.049, "c": 17.149}, "sites": [["Al", "3a", 0, 0, 0], ["V", "3a", 0, 0, 0.3887], ["V", "9b", 0.1829, 0.8171, 0.2032], ["S", "3a", 0, 0, 0.1335], ["S", "3a", 0, 0, 0.6241], ["S", "9b", 0.1654, 0.8346, 0.4584], ["S", "9b", 0.1774, 0.8226, 0.9554]], "relaxed_in": "PBE+U (U = 2.4 eV on V)", "starting_structure": "a calculated one from the Materials Project", "before_relaxation": {"space_group": "F-43m", "cell": {"a": 9.713}, "sites": [["Al", "4a", 0, 0, 0], ["V", "16e", 0.3944, 0.3944, 0.3944], ["S", "16e", 0.1354, 0.1354, 0.1354], ["S", "16e", 0.6293, 0.6293, 0.6293]]}}, "values": {"volume_Å3_per_atom": 18.92, "density_g_per_cm3": 3.29, "band_gap_eV": 0.64, "least_direct_gap_eV": 0.66, "magnetic_order": "ferromagnetic", "net_spin_moment_μB_per_formula_unit": 7.0, "largest_atomic_spin_moment_μB": 1.69}, "notes_on_the_results": {"notes": ["Relaxed AlV₄S₈: space group R3m, which is within 0.1 Å of space group F-43m, 13 atoms in the primitive cell, 18.92 Å³ per atom, 3.29 g/cm³", "The crystal began in space group F-43m with 13 atoms in the primitive cell, and lost some of that symmetry.", "Neighbours: Al has 4 S (1 at 2.29 and 3 at 2.30 Å) [AlS₄ tetrahedron]. V1 and V2 have 6 S at 2.35 to 2.56 Å and 3 V at 3.13 to 3.18 Å [VS₆ octahedron, angles 80 to 96°]. S1 and S4 have 1 Al at 2.29 to 2.30 Å and 3 V at 2.53 to 2.56 Å. S2 and S3 have 3 V at 2.35 to 2.37 Å.", "Formation energy: not given, since in PBE+U it is measured from an energy of V fitted to oxides and halides, which may not hold here. In our tests in r²SCAN+U such fitted energies put FeS₂, MoS₂, VN, WC and NiAl 0.3 to 0.6 eV per atom above their measured enthalpies.", "Energy above competing phases: not given, for the same reason.", "Magnetism: ferromagnetic, with a net moment of 7.00 μB per formula unit (μ₀M = 0.332 T). The moments within atomic spheres, whose radii are about 0.4 of each atom's shortest bond and so grow with it, are V2 1.69, V1 1.63, S4 −0.08, S1 −0.06, S3 −0.15, S2 −0.18 μB.", "This is the lowest state found from ten collinear starts. On the structure relaxed from parallel spins, rougher runs with fewer k-points give the states these energies in meV per V, by the share of pairs that are opposed: parallel, 0; none of V1–V2 at 3.13 Å, none of V2–V2 at 3.87 Å and all of V1–V2 at 3.89 Å, +5.9; none of V1–V2 at 3.13 Å, 2/3 of V2–V2 at 3.87 Å and 1/3 of V1–V2 at 3.89 Å, +7.0; all of V1–V2 at 3.13 Å, 2/3 of V2–V2 at 3.87 Å and 1/3 of V1–V2 at 3.89 Å, +61. With each relaxed and with the full k-points, the best other state lies 1.5 meV per V higher. The list leaves out further states, from +52 up.", "Occupations of the d shells' natural orbitals, out of 1 for each spin, with U = 2.4 eV on V: V2, majority 0.90, 0.86, 0.43, 0.40, 0.27 and minority 0.27 × 2, 0.09, 0.07 × 2; V1, majority 0.93, 0.61 × 2, 0.34 × 2 and minority 0.28 × 2, 0.09 × 2, 0.08.", "These electrons may settle in several states, and this is the lowest that a search found in this cell. Their orbitals have less symmetry than the starting structure, and the atoms were free to follow. A run that starts from free atoms' orbitals, with high parallel spins, ends instead in a metal. That lies 13 meV per atom above the lowest state that a search of the orbitals finds, with both on a starting guess that a learned potential had relaxed and DFT hadn't.", "Band gap (PBE+U): 0.64 eV, indirect, from the zone-boundary point k = (0, 0.5, 1) to the zone-boundary point k = (0.5, 0, 0.5). Both edges belong to the majority spin. The least direct gap within one spin is 0.66 eV, at the zone-boundary point k = (0.5, 0, 0.5). Here k is in the reciprocal axes of the conventional cell."], "on_the_method": {"caveats": ["Formation energy: not given, since in PBE+U it is measured from an energy of V fitted to oxides and halides, which may not hold here. In our tests in r²SCAN+U such fitted energies put FeS₂, MoS₂, VN, WC and NiAl 0.3 to 0.6 eV per atom above their measured enthalpies."]}}, "run_times": {"this_calculation": ["PBE+U single point, 9 runs (spin-polarised): from 9 s (13 atoms, 4×4×4 k-mesh) to 1.9 min (26 atoms, 32 k-points, light settings) on 4 vCPUs, summing to 4.8 min.", "PBE+U single point, 2 runs (26 atoms, spin-polarised): 58 s (32 k-points, light settings) and 89 s (108 k-points) on 16 vCPUs (AMD EPYC).", "PBE+U search for the lowest filling of the orbitals, 3 runs (13 atoms, spin-polarised, light settings): from 4 s (2×2×2 k-mesh) to 5.2 min (16 k-points) on 4 vCPUs, summing to 5.9 min.", "PBE+U single point, 16 runs: from 6 s (13 atoms, 3×3×3 k-mesh, spin-polarised, light settings) to 91 s (13 atoms, 50 k-points, spin-polarised) on 4 vCPUs, summing to 8.1 min.", "PBE+U single point (26 atoms, 108 k-points, spin-polarised): 27 s on 16 vCPUs (Intel Xeon).", "PBE+U relaxation, 7 runs (spin-polarised): from 8 s (13 atoms, 196 k-points, 2 steps) to 4.2 min (26 atoms, 108 k-points, 12 steps) on 16 vCPUs, summing to 8.2 min.", "PBE+U relaxation, 2 runs (13 atoms, 4×4×4 k-mesh, spin-polarised): 26 s (5 steps) and 99 s (9 steps) on 4 vCPUs.", "PBE+U single point with band energies, 2 runs (13 atoms, 6×6×6 k-mesh, spin-polarised): 10 s (bands at 33 k-points) and 13 s (bands at 65 k-points) on 16 vCPUs (AMD EPYC).", "Together these used 4.5 vCPU-hours."]}}